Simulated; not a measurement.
{"film": "amorphous In–Ga–Zn oxide (In:Ga:Zn = 5:1:3)", "defect": "an oxygen vacancy", "method": "Plane-wave PAW DFT in VASP 6.6.1, with the potentials In_d, Ga_d_GW, Zn, O and H, at 450 eV, in a periodic amorphous cell of about 72 metal atoms, made self-consistent at the one k-point (¼, ¼, ¼). Each run begins with a rough one in PBEsol, which in a charged cell gives a BRMIX warning, as it starts from neutral atoms. Every run is a single point at a structure that r²SCAN relaxed in our DFT code, in a cell that a learned potential had quenched. A defect's structure is a minimum from a search about one site. It needn't be the lowest there, nor its charge the stable one. The cell has one defect for about 100 O, and a uniform background cancels any charge. Its O are matched to the perfect film's by the least movement, which also names any vacant site, and a distance from the defect is from the nearest of that site and its H. r²SCAN and LAK are meta-GGAs, and HSE06 is a screened hybrid. A shift is a core electron's binding energy, as XPS sees it, less its element's mean in the perfect cell. An initial-state shift has no hole, and is that of the depth of r²SCAN's 1s level, for the metals too. A shift with the hole comes from the cost in total energy of taking an electron from one atom's O 1s, In 3d, Ga 2p or Zn 2p shell and out of the cell, while the valence electrons relax, without spin, and the atoms and the other core electrons are held. That cost less the 1s level's depth is set against its mean over eight O, or two atoms of that metal, drawn at random from the perfect cell, and the difference is added to the initial-state shift. A defect's cell is aligned with the perfect one on the levels of the half of the atoms that lie furthest from the defect. The atoms described are any hydroxyl's O, the nearest metal to any H on metal and, where electrons are trapped, the nearby metal or pair of metals whose spheres gain most s electrons in r²SCAN. Beside an H, those must also match the metals that hold the electrons in our DFT code. If that leaves no O or no metal, the most changed one is added, which is that within 4 Å whose 1s level the defect moves most, up or down. In, Ga and Zn count as bonded to O within 2.65, 2.35 and 2.5 Å, and to H within 2.45, 2.2 and 2.25, and H to O within 1.3.", "film's_making": "The film is modelled by 6 cubic, periodic and stoichiometric cells of 168 atoms, with no surface and no hydrogen of their own. A learned potential cooled each from a melt, at 10 K/ps from 1,900 to 700 K, at no pressure. 2 more of this film's cells were dropped for beginning to crystallise. r²SCAN relaxed the cells to zero pressure, though a cube keeps a shear stress of about 1 GPa, and aged them: it put a vacancy (neutral, and +2) or a proton at each O, or a hydride beside each metal atom, relaxed, undid that and relaxed again, and kept any form that was over 0.04 eV lower with no O–O or metal–metal bond. A wider search can still find lower ones. A sputtered or ALD film isn't made so, and its structure may differ.", "known_errors": "An initial-state shift can have the wrong sign beside a defect: in our first 450 or so defects, r²SCAN's hole added 0.4 to 1.0 eV at a hydroxyl, and took 0.3 to 1.0 eV from a metal with trapped electrons, 0.2 ± 0.1 from a hydride's metal and 0.1 ± 0.2 from an O beside a vacancy. Beside a charged defect that was alone, with no free carriers, the shifts would be roughly 0.2 eV higher for each positive charge and lower for each negative one, which can be 100% of them, and that isn't added. The few drawn atoms leave the zero of the shifts with a hole unsure by about 0.04 eV, or 8% of a shift of 0.5 eV. In five defects' cells, a cutoff of 600 eV or four k-points moved r²SCAN's shifts by at most 0.01 eV, or 2% of their mean size. Between gases, such shifts were within about 5% of those of PySCF with all electrons, though each metal had only two or three gases. No larger cell was tried, and no second code has repeated a film.", "lab_check": "Against hydroxyls' measured O 1s shifts in eight crystalline hydroxides and oxyhydroxides, r²SCAN's were 14% (0.16 eV) off on average, mostly too small, which passes our bar of 25%. LAK's and HSE06's were 12% off. In amorphous InGaZnO₄, ZnGa₂O₄ and ZnAl₂O₄, seven separations of O 1s from a metal's line, less the same in that metal's own oxide, were 92% (0.23 eV) off in r²SCAN, which misses that bar, though the sources themselves scatter by 0.1 to 0.3 eV. The shifts of metal–metal bonds in GaSe and InSe had the right sign and were 33% too small, but are too few for a test. No shift at a vacancy or a hydride was checked.", "series": "XPS shifts: oxygen vacancies in amorphous In–Ga–Zn oxide (In:Ga:Zn = 5:1:3)", "cell": {"name": "cell 3, site 105", "atoms_with_no_defect": "In40 Ga8 Zn24 O96", "side_Å": 12.96, "film's_density_g/cm³": 6.31}, "charge": "+2", "metals_about_the_vacant_site_in_the_perfect_film": "GaZn2", "atoms_within_4_Å_of_the_defect_or_described_below,_by_their_numbers_in_this_cell,_xyz_in_Å": "the vacant site: 0.00 0.00 0.00; Zn 54: -2.01 -1.27 -0.09; O 146: 1.78 0.35 1.74; Ga 41: 0.45 1.66 1.88; Zn 66: 0.76 1.12 -2.29; O 151: 1.46 -2.00 -1.11; O 125: -2.53 0.13 -1.28; O 161: -1.17 2.46 1.09; O 74: -0.49 2.48 -1.55; Zn 50: -2.17 1.97 -0.60; O 103: -0.74 0.67 3.05; O 79: 0.01 -0.19 -3.31; O 115: -1.46 -2.83 -0.93; O 87: 2.17 2.06 -1.58; Zn 49: -1.66 -1.00 2.80; O 134: -0.71 -2.68 2.05; Zn 70: 3.03 -1.64 -0.13; In 9: 0.32 -3.45 -0.13; O 129: 1.57 2.98 0.85; O 148: -3.06 -1.42 1.48; In 23: 3.27 1.62 0.89; O 109: 3.77 0.15 -0.42; Ga 40: 1.17 3.53 -0.98; In 19: 1.54 -1.75 -3.22", "about_this_form": ["The film doesn't go back once this defect is undone, so its changes include a lasting rearrangement."], "atoms": [{"line": "O 1s of atom 103", "is": "the most changed O within 4 Å", "neighbours_(and_how_many_O_each_metal_has)": "Zn at 1.92 Å (4 O), Ga at 1.94 Å (5 O), In at 2.19 Å (5 O), In at 2.35 Å (6 O)", "from_the_defect_Å": 3.21, "in_the_perfect_film": "Ga at 1.90 Å (5 O), Zn at 2.00 Å (4 O), In at 2.22 Å (5 O), In at 2.30 Å (5 O)", "moved_from_there_Å": 0.14, "initial-state_shift_in_r²SCAN_eV": 0.25, "of_which_the_change_from_the_perfect_film_eV": -0.54, "shift_with_the_hole_eV": {"r²SCAN": 0.26, "LAK": 0.28, "HSE06": 0.26}}, {"line": "Zn 2p of atom 66", "is": "the most changed metal within 4 Å", "neighbours": "O at 1.82, 1.84 and 1.99 Å; nearest metal Ga at 2.78 Å", "from_the_defect_Å": 2.66, "in_the_perfect_film": "O at 1.92, 1.95, 1.99 and 2.00 Å; nearest metal Ga at 2.82 Å", "moved_from_there_Å": 0.74, "initial-state_shift_in_r²SCAN_eV": 0.97, "of_which_the_change_from_the_perfect_film_eV": 1.11, "shift_with_the_hole_eV": {"r²SCAN": 0.8, "LAK": 0.78, "HSE06": 0.83}}], "other_atoms_within_4_Å": {"columns": "the atom (and its neighbours), its distance from the defect in Å, its initial-state shift in r²SCAN, and the change in that from the perfect film, in eV", "rows": ["Zn 54 (3 O, was 4 O) 2.38 0.68 0.99", "O 146 (In2Ga, was In2GaZn) 2.51 0.14 0.06", "Ga 41 (5 O) 2.55 0.42 0.19", "O 151 (In2Zn, was In2Zn2) 2.71 -0.17 -0.52", "O 125 (In2Zn2) 2.84 0.65 0.40", "O 161 (In2GaZn) 2.94 0.75 0.38", "O 74 (InGaZn2) 2.97 0.25 0.34", "Zn 50 (4 O) 2.99 0.66 0.25", "O 79 (In2Zn2) 3.32 0.54 0.29", "O 115 (In2Zn) 3.32 -0.26 0.03", "O 87 (InGaZn, was In2GaZn) 3.39 -0.12 -0.08", "Zn 49 (4 O) 3.40 0.01 -0.17", "O 134 (In2Zn2, was InZn2) 3.45 -0.50 0.08", "Zn 70 (4 O) 3.45 -0.34 -0.32", "In 9 (5 O, was 4 O) 3.47 0.16 -0.16", "O 129 (In2Ga2, was In2Ga) 3.47 0.39 0.25", "O 148 (InZn3) 3.68 0.02 0.19", "In 23 (5 O, was 6 O) 3.76 -0.13 -0.05", "O 109 (In2Zn2) 3.79 -0.17 0.03", "Ga 40 (5 O) 3.85 0.36 0.15", "In 19 (5 O) 3.97 -0.03 -0.12"]}, "initial-state_shifts_in_r²SCAN_of_the_cell's_95_O": {"mean_change_from_the_perfect_film_of_the_13_within_4_Å_eV": 0.07, "greatest_eV": {"here": 0.83, "at_the_same_sites_in_the_perfect_film": 0.79}, "number_over_+0.8_eV": {"here": 1, "at_the_same_sites_in_the_perfect_film": 0}}, "rough_addition_to_the_shifts_beside_the_defect_if_it_were_alone,_with_no_background_or_free_carriers,_as_a_point_charge_in_the_film's_calculated_static_permittivity_eV": 0.36, "mean_seconds_for_one_hole_on_16_vCPUs,_with_the_last_two_starting_from_r²SCAN's_orbitals": {"the start in PBEsol": 273, "r²SCAN": 388, "LAK": 476, "HSE06": 2734}, "run_times": ["r²SCAN ground state, with core levels and field gradients, in VASP, 2 runs (167 to 168 atoms): 543 to 599 s each on 16 vCPUs (AMD EPYC, Intel Xeon).", "single points with a core hole in r²SCAN, then LAK, then HSE06, in VASP, 2 runs (167 atoms): 3,179 to 4,568 s each on 16 vCPUs (AMD EPYC).", "LAK ground state, with core levels and field gradients, in VASP (167 atoms): 984 s on 16 vCPUs (AMD EPYC).", "HSE06 ground state, with core levels and field gradients, in VASP (167 atoms): 3,011 s on 16 vCPUs (Intel Xeon)."]}